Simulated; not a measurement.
{"subject": "A step of wet etching: the Si–O bond of Si(OH)₂–O in the ring Si(OH)₂O(SiH₂O)₄, attacked in water by HF, with 3 further water molecules", "context": "The cluster is a free molecule that stands for one site of SiO₂, with no lattice to hold it. The etchant is met in dilute HF. Clusters and etchants are crossed systematically, so this needn't be a workable etch, and one step's rate isn't a film's etch rate.", "cluster_smiles": "O[Si:1]1(O)O[SiH2]O[SiH2]O[SiH2]O[SiH2][O:2]1", "etchant_smiles": "[FH:3]", "numbered_atoms": "1 is the centre, 2 leaves it, and 3 or an atom like it attacks. Protons on N, O, S and halogens are free to move, so the names are of the starting forms.", "total_charge": 0, "method": {"search": "A learned potential (OrbMol-v2), with a correction for the solvent that we fitted to DFT, searched at random for the complexes, intermediates and saddles, with protons passing directly or by way of the other molecules. It kept only paths on which the named etchant breaks the named bond, though a water may bind the centre too, and which leave the cluster's other bonds whole. So an attack by another of the molecules, on another bond or on a capping group may be faster. Most of that search ran on a quicker network that we taught to copy the potential, which then refined the lowest. All structures are closed shells, so no path by way of radicals, or of the solid's own electrons and holes, was searched.", "structures_and_vibrations": "B3LYP-D4 in PySCF, in a C-PCM continuum of water with SMD's radii (but at least 2 Å for metals), then converged the lowest candidates, followed each saddle downhill to both its ends by relaxations in short steps, and gave the vibrations, by differences of its forces. Its basis is def2-SVP on H to F, and def2-TZVP on heavier atoms without the main groups' f functions, with diffuse functions on N, chalcogens and halogens. Every structure, vibration and energy here is from DFT or beyond. ", "energies": "Final energies are single points by PySCF, in the def2-TZVPD basis with density fitting, in SMD's continuum of water at 25 °C, with SMD18's radii for Br and I and at least 2 Å for each metal. Elements past Kr have def2's scalar-relativistic core potentials, and there is no other relativity, no spin–orbit coupling and no counterpoise correction. The second continuum is C-PCM, with 1.2 times the van der Waals radii (1.32 Å for H, and at least 2.4 Å for metals) and no surface tensions. The values in a vacuum are on the same structures. There most ions with two or more negative charges don't bind their last electrons, which only the basis holds in. CCSD(T) is a composite estimate of its basis limit in a vacuum, with ωB97M-V's solvation energy added: Hartree–Fock in quadruple zeta, MP2's correlation extrapolated from triple and quadruple zeta (both by PySCF), and Psi4's DLPNO-CCSD(T) less its local MP2 in triple zeta, with its normal cut-offs, but for a tight one on pairs and looser ones on triples. The bases are jun-cc-pV(n+d)Z for H, B to F and Al to Cl, cc-pwCVnZ for the d block, and aug-cc-pwCVnZ less its highest diffuse shell for the heavier p block, with core potentials from Cu on. The d block's outer cores and the heavier p block's d shells are correlated, and other cores are frozen. On 14 small reactions of ours, the local approximation was 0.014 eV (0.6% of their mean size) from canonical CCSD(T) on average, and at most 0.04 eV (3%), and bound every complex a little too weakly.", "charges_and_bond_orders": "Charges, Wiberg's bond orders (both in intrinsic atomic orbitals) and frontier levels are ωB97M-V's in SMD. Atoms are numbered by their lines in that point's own structure, and angles are in degrees.", "free_energies": "A free energy adds to each method's energy the zero-point and thermal terms of a rigid rotor and harmonic oscillator, with Grimme's free-rotor entropy for soft modes, at 1 mol/L. Each state is the lowest arrangement that was found for it, with no symmetry number or entropy of conformers, so values are for one bond. Changes of conformer and of hydrogen bonds, the moves of protons away from an intermediate's centre or within the reactants' and products' complexes, and a metal's uptake of water are all taken to be fast.", "barriers_and_rates": "The barrier is the largest rise in free energy along the path, from the separate reactants, their complex, or any intermediate that is reached before that rise's top. B3LYP-D4, with estimated thermal terms, judges which minima off the path are so reached. But where such a minimum seemed deep enough to raise the barrier, and its way in lay within about 30 kJ/mol of that top, ωB97M-V at 25 °C settles it for all methods. Every method's barrier is along the path that is lowest by ωB97M-V, which needn't be its own lowest. Rates are Eyring's, with no tunnelling or recrossing. The continuum is that of pure water at 25 °C at every temperature, which is a rough stand-in for a hot or concentrated bath, and its own entropy is counted in the energy. Bringing molecules together costs a gas's entropy here, so a barrier from the separate reactants probably grows too fast with temperature, by roughly 15 kJ/mol in 100 K, and these rates give no reliable activation energy."}, "known_errors": "These calculations missed their check against measurements, in every method. On 31 measured rates of molecules in water, ωB97M-V's barriers are 13 kJ/mol (17%) off on average, which is over a hundredfold in rate. It orders 49 of 53 clearly different pairs of molecules' rates rightly, but its differences are about as far off as the measured ones are large. Against 19 etch rates of Si, Ge and their compounds, each taken as one site's barrier, it's 27 kJ/mol (30%) off, and orders only 16 of 21 clear pairs rightly, so it doesn't predict selectivities. Its 22 activation energies are 30 kJ/mol (51%) too low on average. No molecule tested an oxidation, fluoride's attack on Si, or any bond of Si or Ge but Si–O, and nothing tested HfO₂, ZrO₂, a low-k film or any III–V compound but AlN. For Si–O bonds, ωB97M-V's barriers are 13 kJ/mol (19%) too high on average for four methylsiloxanes with H₃O⁺ and OH⁻, but 30 (30%) too low against six etch rates of silica. In our own tests, three new searches in place of the one, with an earlier and less thorough way of following them up, moved 102 barriers by 4 kJ/mol (6%) on average, 13 of them by over 10, and by at most 26. Converging and vibrating the structures again in a triple-zeta basis on every atom moved 21 smaller cases' barriers by 1.2 kJ/mol (1.4%) on average, and by at most 4. The forces leave out the grid's response. Adding it, on a finer grid, moved 34 structures' free energies by 0.3 kJ/mol on average (0.4% of a typical barrier), and by at most 3.", "separate_reactants": {"about": "The zero of every level is the cluster alone at 1 mol/L, and the etchant together with its waters at 1 mol/L, each in the continuum.", "cluster": {"centre": "Si2", "centre's_charge": 1.96, "centre's_neighbours": [{"atoms": "Si2–O12", "group": "O(Si), which leaves", "length_ang": 1.628, "bond_order": 0.71, "charge": -1.02, "hydrogen_bonds_accepted": 0}, {"atoms": "Si2–O1", "group": "OH", "length_ang": 1.634, "bond_order": 0.75, "charge": -0.91, "hydrogen_bonds_accepted": 0, "angle_from_the_leaving_atom": 110}, {"atoms": "Si2–O3", "group": "OH", "length_ang": 1.625, "bond_order": 0.77, "charge": -0.91, "hydrogen_bonds_accepted": 0, "angle_from_the_leaving_atom": 111}, {"atoms": "Si2–O4", "group": "O(Si)", "length_ang": 1.622, "bond_order": 0.71, "charge": -1.02, "hydrogen_bonds_accepted": 0, "angle_from_the_leaving_atom": 109}], "highest_filled_eV": -10.848, "lowest_empty_eV": 0.76}, "etchant_with_its_waters": {"molecules": "HF + 3 H₂O", "highest_filled_eV": -11.694}}, "mechanism": "associative: the centre takes a new group, and the bond breaks afterwards", "lowest_path_found": [{"point": "the reactants' complex", "molecules": "Si₅H₁₀O₇ + HF + 3 H₂O", "free_energy_at_25_C_kJ_per_mol": {"ωB97M-V": 15.5, "PBE0-D3(BJ)": 8.9, "r²SCAN-D4": 9.2, "LC-ωPBE-D3(BJ)": 12.0, "ωB97M-V in C-PCM": 18.3}, "energy_without_thermal_terms_by_ωB97M-V_kJ_per_mol": -38.4, "centre": "Si2", "centre's_charge": 1.95, "centre's_neighbours": [{"atoms": "Si2–O12", "group": "O(Si), which leaves", "length_ang": 1.628, "bond_order": 0.71, "charge": -1.01, "hydrogen_bonds_accepted": 0}, {"atoms": "Si2–O1", "group": "OH", "length_ang": 1.632, "bond_order": 0.74, "charge": -0.91, "hydrogen_bonds_accepted": 1, "angle_from_the_leaving_atom": 109}, {"atoms": "Si2–O3", "group": "OH", "length_ang": 1.622, "bond_order": 0.79, "charge": -0.93, "hydrogen_bonds_accepted": 0, "angle_from_the_leaving_atom": 109}, {"atoms": "Si2–O4", "group": "O(Si)", "length_ang": 1.625, "bond_order": 0.72, "charge": -1.01, "hydrogen_bonds_accepted": 0, "angle_from_the_leaving_atom": 110}], "imaginary_modes_counted_as_real_per_cm": ["8i"]}, {"point": "saddle 1", "what": "Between the two ends of its descents, Si2–F13 forms and H27 moves from F13 to O14.", "unstable_mode_per_cm": "163i", "that_mode_mostly_changes": ["Si2–F13"], "free_energy_at_25_C_kJ_per_mol": {"ωB97M-V": 45.9, "PBE0-D3(BJ)": 50.8, "r²SCAN-D4": 42.4, "LC-ωPBE-D3(BJ)": 48.9, "ωB97M-V in C-PCM": 55.4}, "energy_without_thermal_terms_by_ωB97M-V_kJ_per_mol": -17.8, "centre": "Si2", "centre's_charge": 1.91, "centre's_neighbours": [{"atoms": "Si2–O12", "group": "O(Si), which leaves", "length_ang": 1.675, "bond_order": 0.62, "charge": -1.03, "hydrogen_bonds_accepted": 0}, {"atoms": "Si2–O1", "group": "OH", "length_ang": 1.649, "bond_order": 0.73, "charge": -0.89, "hydrogen_bonds_accepted": 0, "angle_from_the_leaving_atom": 97}, {"atoms": "Si2–O3", "group": "OH", "length_ang": 1.647, "bond_order": 0.75, "charge": -0.91, "hydrogen_bonds_accepted": 0, "angle_from_the_leaving_atom": 98}, {"atoms": "Si2–O4", "group": "O(Si)", "length_ang": 1.646, "bond_order": 0.68, "charge": -1.01, "hydrogen_bonds_accepted": 0, "angle_from_the_leaving_atom": 101}, {"atoms": "Si2–F13", "group": "F", "length_ang": 2.189, "bond_order": 0.22, "charge": -0.64, "hydrogen_bonds_accepted": 1, "angle_from_the_leaving_atom": 177}], "other_changing_bonds": [{"atoms": "F13–H27", "length_ang": 1.33, "bond_order": 0.26}, {"atoms": "O14–H27", "length_ang": 1.071, "bond_order": 0.57}]}, {"point": "intermediate 1", "what": "an adduct", "molecules": "Si₅H₁₀O₇F⁻ + H₃O⁺ + 2 H₂O", "free_energy_at_25_C_kJ_per_mol": {"ωB97M-V": 36.3, "PBE0-D3(BJ)": 37.6, "r²SCAN-D4": 28.7, "LC-ωPBE-D3(BJ)": 37.8, "ωB97M-V in C-PCM": 44.8}, "energy_without_thermal_terms_by_ωB97M-V_kJ_per_mol": -39.7, "centre": "Si2", "centre's_charge": 1.9, "centre's_neighbours": [{"atoms": "Si2–O12", "group": "O(Si), which leaves", "length_ang": 1.775, "bond_order": 0.51, "charge": -0.99, "hydrogen_bonds_accepted": 1}, {"atoms": "Si2–O1", "group": "OH", "length_ang": 1.684, "bond_order": 0.67, "charge": -0.86, "hydrogen_bonds_accepted": 1, "angle_from_the_leaving_atom": 90}, {"atoms": "Si2–O3", "group": "OH", "length_ang": 1.682, "bond_order": 0.69, "charge": -0.87, "hydrogen_bonds_accepted": 1, "angle_from_the_leaving_atom": 90}, {"atoms": "Si2–O4", "group": "O(Si)", "length_ang": 1.669, "bond_order": 0.65, "charge": -1.01, "hydrogen_bonds_accepted": 0, "angle_from_the_leaving_atom": 90}, {"atoms": "Si2–F13", "group": "F", "length_ang": 1.739, "bond_order": 0.48, "charge": -0.65, "hydrogen_bonds_accepted": 0, "angle_from_the_leaving_atom": 179}]}, {"point": "saddle 2", "what": "Between the two ends of its descents, Si2–O12 breaks and H32 moves from O16 to O12.", "unstable_mode_per_cm": "544i", "that_mode_mostly_changes": ["O12–H32", "O16–H32"], "free_energy_at_25_C_kJ_per_mol": {"ωB97M-V": 41.9, "PBE0-D3(BJ)": 42.4, "r²SCAN-D4": 33.8, "LC-ωPBE-D3(BJ)": 40.5, "ωB97M-V in C-PCM": 49.4}, "energy_without_thermal_terms_by_ωB97M-V_kJ_per_mol": -17.6, "centre": "Si2", "centre's_charge": 1.91, "centre's_neighbours": [{"atoms": "Si2–O12", "group": "O(Si), which leaves", "length_ang": 1.904, "bond_order": 0.4, "charge": -0.92, "hydrogen_bonds_accepted": 1}, {"atoms": "Si2–O1", "group": "OH", "length_ang": 1.674, "bond_order": 0.68, "charge": -0.87, "hydrogen_bonds_accepted": 1, "angle_from_the_leaving_atom": 89}, {"atoms": "Si2–O3", "group": "OH", "length_ang": 1.66, "bond_order": 0.74, "charge": -0.9, "hydrogen_bonds_accepted": 0, "angle_from_the_leaving_atom": 89}, {"atoms": "Si2–O4", "group": "O(Si)", "length_ang": 1.657, "bond_order": 0.66, "charge": -1.01, "hydrogen_bonds_accepted": 0, "angle_from_the_leaving_atom": 87}, {"atoms": "Si2–F13", "group": "F", "length_ang": 1.685, "bond_order": 0.52, "charge": -0.64, "hydrogen_bonds_accepted": 0, "angle_from_the_leaving_atom": 178}], "other_changing_bonds": [{"atoms": "O12–H32", "length_ang": 1.222, "bond_order": 0.4}, {"atoms": "O16–H32", "length_ang": 1.194, "bond_order": 0.43}]}, {"point": "the products' complex", "molecules": "Si₅H₁₁O₇F + 3 H₂O", "free_energy_at_25_C_kJ_per_mol": {"ωB97M-V": 8.6, "PBE0-D3(BJ)": 8.9, "r²SCAN-D4": 4.8, "LC-ωPBE-D3(BJ)": 13.3, "ωB97M-V in C-PCM": 7.1}, "energy_without_thermal_terms_by_ωB97M-V_kJ_per_mol": -54.6, "centre": "Si2", "centre's_charge": 1.99, "centre's_neighbours": [{"atoms": "Si2–O12", "group": "OH(Si), which leaves", "length_ang": 3.538, "bond_order": 0, "charge": -0.9, "hydrogen_bonds_accepted": 1}, {"atoms": "Si2–O1", "group": "OH", "length_ang": 1.625, "bond_order": 0.77, "charge": -0.9, "hydrogen_bonds_accepted": 1}, {"atoms": "Si2–O3", "group": "OH", "length_ang": 1.613, "bond_order": 0.79, "charge": -0.92, "hydrogen_bonds_accepted": 0}, {"atoms": "Si2–O4", "group": "O(Si)", "length_ang": 1.612, "bond_order": 0.74, "charge": -1.01, "hydrogen_bonds_accepted": 0}, {"atoms": "Si2–F13", "group": "F", "length_ang": 1.61, "bond_order": 0.62, "charge": -0.58, "hydrogen_bonds_accepted": 0}]}], "barrier": {"at_25_C_kJ_per_mol": {"ωB97M-V": 45.9, "PBE0-D3(BJ)": 50.8, "r²SCAN-D4": 42.4, "LC-ωPBE-D3(BJ)": 48.9, "ωB97M-V in C-PCM": 55.4}, "range_over_the_methods_kJ_per_mol": 13.0, "that_range_as_percent_of_ωB97M-V's_barrier": 28, "by_ωB97M-V_it_runs": "from the separate reactants to saddle 1", "its_parts_by_ωB97M-V_kJ_per_mol": {"energy_in_a_vacuum": 12.5, "the_continuum": -30.3, "zero_point_energy": 8.1, "thermal_enthalpy": -0.8, "minus_T_times_entropy": 56.4}, "the_same_rise_by_the_structures'_B3LYP-D4_kJ_per_mol": 53.0}, "rates": [{"celsius": 25, "barrier_by_ωB97M-V_kJ_per_mol": 45.9, "log10_of_the_rate_per_second_with_1_mol_per_L_of_etchant": {"ωB97M-V": 4.7, "PBE0-D3(BJ)": 3.9, "r²SCAN-D4": 5.4, "LC-ωPBE-D3(BJ)": 4.2, "ωB97M-V in C-PCM": 3.1}, "log10_of_the_dilute_rate_constant_from_the_separate_reactants_by_ωB97M-V_L_per_mol_s": 4.7}, {"celsius": 80, "barrier_by_ωB97M-V_kJ_per_mol": 56.6, "log10_of_the_rate_per_second_with_1_mol_per_L_of_etchant": {"ωB97M-V": 4.5, "PBE0-D3(BJ)": 3.8, "r²SCAN-D4": 5.0, "LC-ωPBE-D3(BJ)": 4.1, "ωB97M-V in C-PCM": 3.1}}], "another_path": {"mechanism": "associative: the centre takes a new group, and the bond breaks afterwards", "points": ["the reactants' complex", "saddle 1", "intermediate 1", {"point": "saddle 3", "what": "Between the two ends of its descents, H32 moves from O16 to O12.", "unstable_mode_per_cm": "522i", "that_mode_mostly_changes": ["O12–H32", "O16–H32"], "free_energy_at_25_C_kJ_per_mol": {"ωB97M-V": 40.8, "PBE0-D3(BJ)": 41.5, "r²SCAN-D4": 33.0, "LC-ωPBE-D3(BJ)": 40.4, "ωB97M-V in C-PCM": 44.5}, "energy_without_thermal_terms_by_ωB97M-V_kJ_per_mol": -23.2, "centre": "Si2", "centre's_charge": 1.92, "centre's_neighbours": [{"atoms": "Si2–O12", "group": "O(Si), which leaves", "length_ang": 1.839, "bond_order": 0.43, "charge": -0.91, "hydrogen_bonds_accepted": 1}, {"atoms": "Si2–O1", "group": "OH", "length_ang": 1.675, "bond_order": 0.68, "charge": -0.87, "hydrogen_bonds_accepted": 1, "angle_from_the_leaving_atom": 87}, {"atoms": "Si2–O3", "group": "OH", "length_ang": 1.663, "bond_order": 0.73, "charge": -0.91, "hydrogen_bonds_accepted": 0, "angle_from_the_leaving_atom": 88}, {"atoms": "Si2–O4", "group": "O(Si)", "length_ang": 1.662, "bond_order": 0.65, "charge": -1.01, "hydrogen_bonds_accepted": 0, "angle_from_the_leaving_atom": 88}, {"atoms": "Si2–F13", "group": "F", "length_ang": 1.715, "bond_order": 0.5, "charge": -0.64, "hydrogen_bonds_accepted": 0, "angle_from_the_leaving_atom": 179}], "other_changing_bonds": [{"atoms": "O12–H32", "length_ang": 1.209, "bond_order": 0.41}, {"atoms": "O16–H32", "length_ang": 1.204, "bond_order": 0.42}]}, {"point": "intermediate 2", "what": "an adduct", "molecules": "Si₅H₁₁O₇F + 3 H₂O", "free_energy_at_25_C_kJ_per_mol": {"ωB97M-V": 40.7, "PBE0-D3(BJ)": 45.0, "r²SCAN-D4": 38.9, "LC-ωPBE-D3(BJ)": 42.7, "ωB97M-V in C-PCM": 42.5}, "energy_without_thermal_terms_by_ωB97M-V_kJ_per_mol": -27.9, "centre": "Si2", "centre's_charge": 1.93, "centre's_neighbours": [{"atoms": "Si2–O12", "group": "OH(Si), which leaves", "length_ang": 1.955, "bond_order": 0.35, "charge": -0.85, "hydrogen_bonds_accepted": 0}, {"atoms": "Si2–O1", "group": "OH", "length_ang": 1.666, "bond_order": 0.7, "charge": -0.87, "hydrogen_bonds_accepted": 1, "angle_from_the_leaving_atom": 85}, {"atoms": "Si2–O3", "group": "OH", "length_ang": 1.651, "bond_order": 0.75, "charge": -0.9, "hydrogen_bonds_accepted": 0, "angle_from_the_leaving_atom": 89}, {"atoms": "Si2–O4", "group": "O(Si)", "length_ang": 1.651, "bond_order": 0.66, "charge": -1.01, "hydrogen_bonds_accepted": 0, "angle_from_the_leaving_atom": 84}, {"atoms": "Si2–F13", "group": "F", "length_ang": 1.679, "bond_order": 0.53, "charge": -0.63, "hydrogen_bonds_accepted": 0, "angle_from_the_leaving_atom": 178}]}, {"point": "saddle 4", "what": "Between the two ends of its descents, Si2–O12 breaks.", "unstable_mode_per_cm": "144i", "that_mode_mostly_changes": ["Si2–O12"], "free_energy_at_25_C_kJ_per_mol": {"ωB97M-V": 38.6, "PBE0-D3(BJ)": 43.7, "r²SCAN-D4": 38.5, "LC-ωPBE-D3(BJ)": 43.0, "ωB97M-V in C-PCM": 40.8}, "energy_without_thermal_terms_by_ωB97M-V_kJ_per_mol": -27.0, "note": "By ωB97M-V, with the thermal terms, it lies under a neighbouring minimum, and so is no barrier from that side.", "centre": "Si2", "centre's_charge": 1.96, "centre's_neighbours": [{"atoms": "Si2–O12", "group": "OH(Si), which leaves", "length_ang": 2.25, "bond_order": 0.21, "charge": -0.87, "hydrogen_bonds_accepted": 0}, {"atoms": "Si2–O1", "group": "OH", "length_ang": 1.65, "bond_order": 0.72, "charge": -0.88, "hydrogen_bonds_accepted": 1, "angle_from_the_leaving_atom": 81}, {"atoms": "Si2–O3", "group": "OH", "length_ang": 1.636, "bond_order": 0.77, "charge": -0.9, "hydrogen_bonds_accepted": 0, "angle_from_the_leaving_atom": 83}, {"atoms": "Si2–O4", "group": "O(Si)", "length_ang": 1.628, "bond_order": 0.69, "charge": -1.01, "hydrogen_bonds_accepted": 0, "angle_from_the_leaving_atom": 81}, {"atoms": "Si2–F13", "group": "F", "length_ang": 1.646, "bond_order": 0.57, "charge": -0.61, "hydrogen_bonds_accepted": 0, "angle_from_the_leaving_atom": 179}]}, "the products' complex"], "barrier_at_25_C_kJ_per_mol": {"ωB97M-V": 45.9, "PBE0-D3(BJ)": 50.8, "r²SCAN-D4": 42.4, "LC-ωPBE-D3(BJ)": 48.9, "ωB97M-V in C-PCM": 55.4}}, "net_reaction": {"about": "That bond's reaction with the neutral reagent, between separate molecules in the continuum with no explicit water, each at 1 mol/L but for water, which is pure. Against eight measured equilibria, ωB97M-V's net reactions are 28 kJ/mol (109%) too favourable for the four in which HF replaces a borate's OH, and 6 (47%) off on average for the rest. Against the NBS tables (Wagman et al., J. Phys. Chem. Ref. Data 11, Suppl. 2, 1982), ωB97M-V in SMD hydrates a lone HF 14 kJ/mol (43%) too weakly, and a water 4 kJ/mol (16%) too strongly, which by itself makes the side with HF too high.", "smiles": "F + O[Si]1(O)O[SiH2]O[SiH2]O[SiH2]O[SiH2]O1 >> O[SiH2]O[SiH2]O[SiH2]O[SiH2]O[Si](O)(O)F", "free_energy_at_25_C_kJ_per_mol": {"ωB97M-V": -9.8, "PBE0-D3(BJ)": -8.6, "r²SCAN-D4": -14.4, "LC-ωPBE-D3(BJ)": -6.9, "CCSD(T)": -6.5, "ωB97M-V in C-PCM": -8.6}, "energy_without_thermal_terms_by_ωB97M-V_kJ_per_mol": -48.4}, "other_saddles_or_held_points": {"about": "These are the structures' own B3LYP-D4 energies, with no thermal terms, above the reactants' complex. None is on the paths above.", "list": [{"between": ["intermediate 1", "an adduct"], "is_a_saddle": true, "energy_kJ_per_mol": 46.4, "changing_bonds_ang": ["O–H 1.57", "O–H 1.18", "O–H 1.24"]}, {"between": ["the reactants' complex", "an adduct"], "is_a_saddle": true, "energy_kJ_per_mol": 50.1, "changing_bonds_ang": ["Si–F 2.10", "F–H 1.29", "O–H 1.50", "O–H 1.04", "O–H 1.09"]}]}, "starts_in_the_search": 10027, "series": ["Si(OH)₂ in a ring of O and SiH₂, in which what changes is the ring's size", "Si(OH)₂–O in the ring Si(OH)₂O(SiH₂O)₄ with each etchant"], "structures_ang": {"the separate cluster": ["O -0.365 1.023 1.931", "Si 0.872 1.494 0.974", "O 1.691 2.681 1.723", "O 1.939 0.295 0.734", "Si 2.271 -1.304 0.605", "O 0.891 -2.122 0.268", "Si -0.700 -2.386 0.527", "O -1.535 -1.003 0.171", "Si -2.364 -0.320 -1.086", "O -1.320 0.528 -2.017", "Si -0.085 1.610 -2.015", "O 0.297 1.988 -0.466", "H -1.011 0.399 1.554", "H 1.243 3.515 1.929", "H 3.207 -1.499 -0.515", "H 2.822 -1.783 1.888", "H -1.144 -3.466 -0.373", "H -0.935 -2.683 1.951", "H -3.366 0.586 -0.496", "H -2.961 -1.382 -1.917", "H -0.524 2.843 -2.692", "H 1.077 0.986 -2.677"], "the reactants' complex": ["O -0.094 1.711 0.385", "Si -0.799 1.114 -0.960", "O -2.055 2.032 -1.420", "O 0.277 1.117 -2.178", "Si 1.225 0.244 -3.187", "O 1.859 -1.035 -2.379", "Si 2.964 -1.579 -1.304", "O 2.497 -1.128 0.215", "Si 1.627 -1.698 1.500", "O 0.070 -1.914 1.065", "Si -1.152 -1.894 -0.026", "O -1.317 -0.403 -0.672", "F -4.263 1.783 0.063", "O -1.264 0.930 2.746", "O 2.554 1.761 0.514", "O -3.737 0.416 1.950", "H 0.904 1.766 0.430", "H -2.890 1.982 -0.899", "H 0.413 -0.292 -4.295", "H 2.311 1.126 -3.657", "H 3.000 -3.051 -1.386", "H 4.271 -0.948 -1.565", "H 2.184 -2.997 1.924", "H 1.702 -0.673 2.555", "H -0.840 -2.840 -1.117", "H -2.395 -2.250 0.679", "H -4.040 1.197 0.899", "H -0.769 1.206 1.938", "H -0.821 0.125 3.055", "H 2.757 0.810 0.432", "H 2.948 2.170 -0.273", "H -2.803 0.598 2.274", "H -4.325 0.612 2.696"], "saddle 1": ["O -0.635 -1.538 1.285", "Si -1.299 -0.071 1.641", "O -2.617 0.043 2.623", "O -1.151 1.110 0.505", "Si -0.247 2.441 0.234", "O 1.206 2.022 -0.406", "Si 2.083 0.938 -1.253", "O 2.033 -0.538 -0.509", "Si 2.729 -1.264 0.807", "O 2.349 -0.449 2.167", "Si 1.255 -0.138 3.357", "O -0.142 0.422 2.748", "F -2.836 -0.790 0.259", "O -2.079 -0.898 -2.015", "O 0.151 -2.199 -1.843", "O -1.568 1.460 -3.030", "H -1.123 -2.069 0.641", "H -3.440 -0.199 2.172", "H 0.019 3.181 1.483", "H -0.971 3.279 -0.742", "H 1.517 0.747 -2.599", "H 3.479 1.417 -1.282", "H 4.195 -1.196 0.648", "H 2.235 -2.650 0.846", "H 1.839 0.914 4.211", "H 1.035 -1.388 4.119", "H -2.435 -0.818 -1.008", "H -1.901 0.025 -2.386", "H -1.190 -1.394 -1.983", "H 0.550 -2.415 -2.700", "H 0.819 -1.656 -1.375", "H -1.780 1.488 -3.977", "H -2.081 2.185 -2.638"], "intermediate 1": ["O 0.912 -0.308 -0.839", "Si 0.883 0.928 0.306", "O 2.070 1.065 1.490", "O -0.373 2.024 0.239", "Si -0.952 3.141 -0.796", "O -1.090 2.511 -2.307", "Si -1.309 1.181 -3.233", "O -2.188 0.062 -2.435", "Si -2.580 -0.995 -1.254", "O -2.505 -0.271 0.209", "Si -1.688 -0.077 1.621", "O -0.064 -0.108 1.392", "F 1.840 1.918 -0.756", "O 1.127 -2.957 -0.399", "O 3.308 -1.111 2.588", "O 1.100 -2.280 2.061", "H 1.413 -0.078 -1.635", "H 2.799 1.639 1.212", "H -2.295 3.525 -0.313", "H -0.068 4.320 -0.887", "H 0.008 0.615 -3.590", "H -2.066 1.584 -4.434", "H -3.978 -1.410 -1.484", "H -1.659 -2.150 -1.299", "H -2.162 1.171 2.246", "H -1.990 -1.234 2.494", "H 2.038 -1.955 2.324", "H 1.000 -2.003 -0.651", "H 0.307 -3.402 -0.665", "H 3.478 -0.984 3.535", "H 2.930 -0.254 2.265", "H 0.595 -1.402 1.867", "H 1.157 -2.705 1.126"], "saddle 2": ["O 0.593 -0.578 -1.019", "Si 1.175 0.567 0.055", "O 2.511 0.276 0.996", "O 0.308 1.960 0.287", "Si -0.206 3.271 -0.534", "O -1.052 2.807 -1.862", "Si -1.949 1.650 -2.593", "O -2.597 0.638 -1.483", "Si -3.357 0.383 -0.057", "O -2.410 0.879 1.181", "Si -1.171 0.531 2.198", "O 0.080 -0.211 1.405", "F 2.139 1.218 -1.164", "O 2.748 -3.240 0.783", "O 2.492 -2.419 -1.791", "O 0.531 -2.532 1.901", "H -0.110 -1.148 -0.677", "H 2.326 -0.094 1.870", "H -1.097 4.028 0.367", "H 0.924 4.102 -0.995", "H -1.092 0.851 -3.489", "H -3.035 2.323 -3.335", "H -4.602 1.174 -0.008", "H -3.611 -1.068 0.053", "H -0.750 1.775 2.859", "H -1.642 -0.465 3.186", "H 3.492 -2.769 1.190", "H 2.735 -2.943 -0.166", "H -0.167 -3.092 1.524", "H 3.264 -1.963 -2.159", "H 1.825 -1.709 -1.630", "H 0.296 -1.388 1.651", "H 1.410 -2.814 1.457"], "the products' complex": ["O -0.573 2.291 0.380", "Si -0.561 1.087 1.472", "O -1.084 -0.328 0.900", "O 0.889 0.895 2.149", "Si 1.997 -0.072 2.877", "O 1.427 -1.599 2.973", "Si 0.802 -2.937 2.266", "O 1.113 -2.936 0.662", "Si 1.157 -2.218 -0.803", "O 1.852 -0.743 -0.656", "Si 2.309 0.685 -1.314", "O 0.984 1.601 -1.670", "F -1.557 1.606 2.625", "O -2.644 -0.082 -1.272", "O -0.762 0.397 -3.216", "O -3.101 2.559 -0.874", "H 0.004 2.150 -0.422", "H -1.693 -0.329 0.113", "H 2.208 0.420 4.252", "H 3.237 -0.037 2.081", "H -0.655 -2.972 2.499", "H 1.472 -4.114 2.852", "H -0.208 -2.089 -1.345", "H 2.000 -3.059 -1.678", "H 3.089 0.415 -2.542", "H 3.081 1.441 -0.313", "H -3.778 2.837 -0.238", "H -3.411 -0.661 -1.402", "H -2.999 0.836 -1.150", "H -1.169 0.943 -3.906", "H 0.318 1.202 -2.314", "H -2.249 2.641 -0.395", "H -1.495 0.170 -2.592"], "saddle 3": ["O 1.791 0.345 -0.658", "Si 1.368 1.481 0.498", "O 2.353 1.775 1.806", "O -0.137 2.183 0.448", "Si -1.117 3.063 -0.510", "O -1.416 2.252 -1.907", "Si -1.428 0.867 -2.770", "O -1.726 -0.421 -1.783", "Si -2.616 -0.883 -0.476", "O -2.047 -0.140 0.860", "Si -0.934 0.029 2.048", "O 0.615 0.105 1.458", "F 2.077 2.741 -0.425", "O 0.930 -3.621 0.604", "O 0.741 -2.008 -1.527", "O 2.086 -1.744 1.947", "H 2.287 0.718 -1.401", "H 2.990 2.489 1.657", "H -2.390 3.248 0.213", "H -0.509 4.359 -0.871", "H -0.110 0.639 -3.389", "H -2.504 0.967 -3.774", "H -4.019 -0.464 -0.661", "H -2.469 -2.345 -0.354", "H -1.272 1.227 2.831", "H -0.952 -1.189 2.885", "H 1.679 -2.554 1.479", "H 0.804 -3.097 -0.235", "H 1.493 -4.372 0.361", "H -0.150 -1.738 -1.807", "H 1.132 -1.171 -1.173", "H 1.357 -0.812 1.723", "H 2.091 -1.932 2.901"], "intermediate 2": ["O 1.869 0.419 -0.668", "Si 1.429 1.618 0.401", "O 2.410 2.015 1.669", "O -0.124 2.178 0.393", "Si -1.173 3.059 -0.495", "O -1.469 2.293 -1.917", "Si -1.359 0.929 -2.810", "O -1.656 -0.389 -1.865", "Si -2.533 -0.893 -0.565", "O -1.928 -0.218 0.790", "Si -0.883 0.008 2.018", "O 0.695 0.155 1.471", "F 2.042 2.853 -0.557", "O 0.686 -3.573 0.663", "O 0.803 -1.966 -1.507", "O 2.213 -1.793 1.939", "H 2.364 0.745 -1.435", "H 2.301 1.492 2.475", "H -2.431 3.143 0.271", "H -0.630 4.396 -0.804", "H 0.005 0.776 -3.346", "H -2.374 1.003 -3.877", "H -3.931 -0.442 -0.708", "H -2.412 -2.361 -0.504", "H -1.267 1.213 2.765", "H -0.863 -1.197 2.870", "H 1.712 -2.560 1.539", "H 0.672 -3.047 -0.180", "H 1.076 -4.428 0.426", "H -0.053 -1.675 -1.864", "H 1.200 -1.134 -1.155", "H 1.342 -0.643 1.679", "H 2.268 -1.977 2.890"], "saddle 4": ["O 2.063 0.396 -0.625", "Si 1.682 1.660 0.363", "O 2.535 1.896 1.739", "O 0.133 2.160 0.346", "Si -1.025 3.063 -0.372", "O -1.521 2.333 -1.754", "Si -1.511 1.017 -2.723", "O -1.735 -0.345 -1.819", "Si -2.539 -0.868 -0.476", "O -1.872 -0.187 0.845", "Si -0.808 -0.057 2.079", "O 0.758 -0.015 1.547", "F 2.389 2.868 -0.503", "O 0.453 -3.651 0.416", "O 0.747 -1.847 -1.589", "O 2.131 -2.174 1.938", "H 2.633 0.629 -1.376", "H 2.310 1.315 2.480", "H -2.164 3.146 0.559", "H -0.495 4.395 -0.724", "H -0.202 0.878 -3.387", "H -2.620 1.157 -3.685", "H -3.948 -0.435 -0.553", "H -2.396 -2.334 -0.432", "H -1.110 1.189 2.802", "H -0.934 -1.250 2.945", "H 2.990 -2.155 1.488", "H 0.478 -3.011 -0.343", "H -0.440 -3.569 0.785", "H -0.101 -1.477 -1.889", "H 1.207 -1.077 -1.185", "H 1.337 -0.839 1.688", "H 1.573 -2.811 1.416"]}, "run_times": ["search by a learned potential (OrbMol-v2) plus a model of solvation (33 atoms): 1,248 s on 32 vCPUs (AMD EPYC).", "convergence of saddles, with the descents to their ends, by B3LYP-D4 in C-PCM water, in PySCF, 6 runs (33 atoms): 809 to 1,423 s each on 16 vCPUs (AMD EPYC, Intel Xeon).", "relaxation of the lowest candidates by B3LYP-D4 in C-PCM water, in PySCF, 6 runs (24 to 33 atoms): 168 to 1,018 s each on 16 vCPUs (AMD EPYC, Intel Xeon).", "vibrations by B3LYP-D4 in C-PCM water, in PySCF, 9 runs (24 to 33 atoms): 524 to 2,056 s each on 32 vCPUs (AMD EPYC, Intel Xeon).", "search by a learned potential (OrbMol-v2) plus a model of solvation, 3 runs (11 to 24 atoms): 238 to 430 s each on 16 vCPUs (AMD EPYC, Intel Xeon).", "relaxation of the lowest candidates by B3LYP-D4 in C-PCM water, in PySCF (22 atoms): 421 s on 8 vCPUs (AMD EPYC).", "vibrations by B3LYP-D4 in C-PCM water, in PySCF (22 atoms): 723 s on 16 vCPUs (AMD EPYC).", "relaxation of the lowest candidates by B3LYP-D4 in C-PCM water, in PySCF, 2 runs (2 to 11 atoms): 12 to 117 s each on 4 vCPUs (AMD EPYC).", "vibrations by B3LYP-D4 in C-PCM water, in PySCF, 2 runs (2 to 11 atoms): 7 to 113 s each on 4 vCPUs (AMD EPYC).", "search by a learned potential (OrbMol-v2) plus a model of solvation (2 atoms): 11 s on 4 vCPUs (AMD EPYC).", "def2-TZVPD single points in PySCF, in four functionals in SMD water, and in ωB97M-V also in C-PCM and a vacuum, 9 runs (24 to 33 atoms): 497 to 1,365 s each on 8 vCPUs (AMD EPYC).", "def2-TZVPD single points in PySCF, in four functionals in SMD water, and in ωB97M-V also in C-PCM and a vacuum, 3 runs (2 to 22 atoms): 11 to 1,274 s each on 4 vCPUs (AMD EPYC)."]}